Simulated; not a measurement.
{"formula": "Ba3Y2MoO9", "space_group": "C2/c", "property": "refractive index and optical absorption", "method": {"name": "r²SCAN by independent particles, moved to HSE06's gap, without excitons, local fields, phonons or spin–orbit coupling", "program": "dft", "known_error": "In our tests on 54 crystals with direct gaps over 1.2 eV, it missed the refractive index measured below the gap by 3% on average, while Abbe numbers were about a quarter too high, and absorption near the edge was often only half the measured."}, "notes": ["The onsets share the error of HSE06's gap. In our tests on 25 oxides of early transition metals to which it gave 2 to 4 eV, HSE06 missed the measured gap, mostly an edge of absorption, by 0.4 eV on average, and was usually too wide.", "Coordinates of k are in the reciprocal axes of the conventional cell.", "The remaining notes are on the crystal's structure and ground state.", "The gap in r²SCAN is typically 20 to 30% too narrow, by our tests."], "values": {"refractive_index_at_long_wavelengths": 2.11, "electronic_permittivity": 4.45, "refractive_index_at_589_nm": 2.18, "refractive_index_at_589_nm_by_polarisation": {"along b": 2.18, "at 26° from c": 2.18, "at 25° from a": 2.19}, "birefringence_at_long_wavelengths": 0.012, "birefringence_at_589_nm": 0.01, "abbe_number": 19, "onset_of_direct_absorption_at_1_per_μm_eV": 3.55, "onset_above_band_gap_eV": 0.17, "onset_of_direct_absorption_at_10_per_μm_eV": 3.91, "direct_absorption_at_589_nm_per_μm": 0, "efficiency_of_an_ideal_solar_cell_0.5_μm_thick_by_direct_absorption_percent": 1.0}, "structure": {"cell": {"a": 10.475, "b": 5.981, "c": 14.75, "beta": 90.59}, "sites": [["Ba", "4e", 0, 0.0021, 0.25], ["Ba", "8f", 0.1657, 0.4988, 0.4132], ["Y", "8f", 0.1677, 0.4979, 0.6669], ["Mo", "4a", 0, 0, 0], ["O", "4e", 0, 0.4862, 0.25], ["O", "8f", 0.065, 0.2598, 0.5623], ["O", "8f", 0.0895, 0.1951, 0.0837], ["O", "8f", 0.1494, 0.0023, 0.4239], ["O", "8f", 0.23, 0.1955, 0.7338]], "relaxed_in": "r²SCAN", "starting_structure": "a guess, made by putting other elements into another crystal's structure, and relaxing or resizing it with learned potentials"}, "ground_state": {"method": "r²SCAN", "program": "dft", "energy_above_hull_meV_per_atom": 0, "magnetic_order": "none"}, "notes_on_the_results": {"notes": ["Every transition is moved up by 0.94 eV, which makes the least direct gap 3.42 eV, as in HSE06. The band gap in HSE06 is 3.38 eV, and without phonons nothing is absorbed between the two.", "The transition across r²SCAN's least direct gap, at the zone-boundary point k = (0.5, 0.5, 0), is forbidden or nearly so: its Kane energy 2|p|²/m is under 0.01 eV. The first transition at that point whose mean Kane energy is 1 eV or more lies 1.66 eV higher.", "The polarisations' onsets lie close together: their spread, from where one reaches 1 per μm to where all do, is 0.05 eV.", "Up to 10 eV, the mean ε₂, smoothed, has peaks of 5.8 at 5.0 eV and 6.7 at 8.3 eV."]}, "run_times": {"this_property": ["HSE06 single point with band energies (30 atoms, 30 k-points, bands at 8 k-points): 58 s on 32 vCPUs (AMD EPYC).", "r²SCAN single point with independent-particle optics, 2 runs (30 atoms, 50 k-points): 21 s (1 k-point for the optics, 104 empty bands) and 14 min (156 empty bands) on 16 vCPUs (AMD EPYC).", "Together these used 4.2 vCPU-hours."]}}